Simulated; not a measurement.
{"formula": "BaAl2Ge2O8", "space_group": "C2/c", "property": "effective masses", "method": {"name": "r²SCAN without spin–orbit coupling or phonons, as the bare bands' conductivity masses, averaged over each edge's carriers at 300 K", "program": "The DFT code and BoltzTraP2 26.3.1", "known_error": "We have no test on bands as narrow as its holes', whose masses depend strongly on the functional, and whose real carriers often hop as small polarons, while in our tests the electrons' masses of 12 semiconductors were 8% off HSE06's."}, "notes": ["A carrier's mass is the harmonic mean over directions.", "The distance to the next band is the least at one k-point, among the states within 0.1 eV of the edge.", "Values are capped at 50 mₑ. A heavier mass is only rough, and the interpolation's noise can make it far too light.", "Coordinates of k are in the reciprocal axes of the conventional cell.", "The remaining notes are on the crystal's structure and ground state.", "A real form can lie above another if it is made at high pressure or temperature. DFT can also misrank two forms, as r²SCAN puts rutile above anatase, and hcp Co above bcc.", "The gap in r²SCAN is typically 20 to 30% too narrow, by our tests."], "values": {"electron_mass_mₑ": 0.46, "electron_masses_by_direction_mₑ": {"at 6° from [101]": 0.45, "across that direction": 0.46}, "electron_density_of_states_mass_mₑ": 0.45, "effective_density_of_conduction_states_at_300_K_per_cm3": 7.6e+18, "conduction_bottom_at": "Γ", "distance_to_the_next_conduction_band_eV": 1.5, "hole_mass_mₑ": 13, "hole_masses_by_direction_mₑ": {"at 5° from [10−1]": 5.9, "at 25° from the normal to the ab plane": 22, "along b": "over 50"}, "hole_density_of_states_mass_mₑ": 19, "effective_density_of_valence_states_at_300_K_per_cm3": 2.1e+21, "valence_top_at": "zone-boundary point k = (0, 1, 0)", "distance_to_the_next_valence_band_eV": 0.0}, "structure": {"cell": {"a": 13.64, "b": 13.405, "c": 8.829, "beta": 100.95}, "sites": [["Ba", "8f", 0.1843, 0.2497, 0.2112], ["Al", "8f", 0.0769, 0.1308, 0.5255], ["Al", "8f", 0.1367, 0.4305, 0.8914], ["Ge", "8f", 0.0769, 0.3677, 0.5228], ["Ge", "8f", 0.1389, 0.0693, 0.8946], ["O", "8f", 0.0518, 0.3742, 0.9916], ["O", "8f", 0.0524, 0.1238, 0.9919], ["O", "8f", 0.1053, 0.2489, 0.4606], ["O", "8f", 0.1226, 0.4408, 0.3889], ["O", "8f", 0.1267, 0.059, 0.3921], ["O", "8f", 0.142, 0.1192, 0.7142], ["O", "8f", 0.1425, 0.3809, 0.7107], ["O", "8f", 0.249, 0.3826, 0.9987]], "relaxed_in": "r²SCAN", "starting_structure": "a measured one from the Crystallography Open Database"}, "ground_state": {"method": "r²SCAN", "program": "dft", "energy_above_hull_meV_per_atom": 8, "magnetic_order": "none"}, "notes_on_the_results": {"notes": ["The valence band comes within 0.02 eV of its top at Γ too.", "Holes, whose edge lies at the zone-boundary point k = (0, 1, 0): 5.89 mₑ at 5° from [10−1], 21.8 at 25° from the normal to the ab plane and 68 along b, with a harmonic mean of 13.0. Their band comes within 0.02 eV of that edge at Γ, where the gap counts as direct. Their density-of-states mass, with all bands and valleys, is 19.4 mₑ. At the edge's own wavevector, the next band lies 0.03 eV lower. Among the states within 0.1 eV of the edge, that vertical distance falls to zero.", "The remaining notes are on the crystal's structure and ground state.", "The crystal lies 8 meV per atom above another structure of this formula, one built by analogy with a form of BaAl₂Si₂O₈, in space group P2_1/c."]}, "run_times": {"this_property": ["r²SCAN single point with band energies, 6 runs (52 atoms, 12 k-points): from 10 s (bands at 1 k-point) to 2.2 min (bands at 320 k-points) on 16 vCPUs (AMD EPYC), summing to 7.8 min.", "BoltzTraP2, band interpolation and Boltzmann transport (52 atoms, 17 bands, 428 irreducible k-points): 4 s on 4 vCPUs (AMD EPYC).", "Together these used 2.1 vCPU-hours."]}}